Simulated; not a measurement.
{"formula": "VCr2B6", "space_group": "P6/mmm", "property": "altermagnetism and spin splitting", "method": {"name": "r²SCAN", "program": "dft", "known_error": "Its classing of a given order agreed with a second analysis for all 137 antiferromagnets in our tests, so it is as sure as the calculated order and structure."}, "notes": ["In the calculated order, spins are opposed in all of the Cr–Cr pairs at 2.97 Å and in none at 3.07 Å. The real crystal's pattern can be another.", "The remaining notes are on the crystal's structure and ground state.", "r²SCAN can give a metal moments that are too large, or that the real one lacks, and can choose the wrong order."], "values": {"is_altermagnet": false, "largest_spin_moment_within_a_sphere_μB": 1.97}, "structure": {"cell": {"a": 5.143, "c": 3.066}, "sites": [["V", "1a", 0, 0, 0], ["Cr", "2c", "1/3", "2/3", 0], ["B", "6k", 0.3339, 0, 0.5]], "relaxed_in": "r²SCAN", "starting_structure": "a calculated one from the Alexandria database"}, "ground_state": {"method": "r²SCAN", "program": "dft", "energy_above_hull_meV_per_atom": 0, "magnetic_order": "antiferromagnetic"}, "notes_on_the_results": {"notes": ["It isn't an altermagnet, since an inversion takes one spin's atoms to the other's, which makes the two spins' bands the same at every k-point. None of the orders that were searched is one."]}}